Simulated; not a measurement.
{"formula": "AsPO5", "space_group": "C2/c", "property": "dielectric response", "method": {"name": "r²SCAN perturbation theory, at 0 K", "program": "dft", "known_error": "In our tests against measurements, in r²SCAN, electronic permittivities of main-group and closed-shell compounds were typically 4% too high (65 crystals), and static ones under 20 were 4% off (85, mostly measured at room temperature)."}, "notes": ["The indices and the reflectance, at normal incidence, hold well below the gap and above the vibrations, and the polarisability is by Clausius and Mossotti's relation. A single permittivity is a mean over directions, and the single index and the reflectance follow from the mean electronic permittivity. The principal indices are listed lowest first, and the birefringence is their spread.", "Tensors have x along a and y in the plane of a and b, and a Born tensor is that of the atom at its site's listed position, with a row for each direction of the field. An element's sites are numbered in the structure's order.", "The listed frequencies are harmonic, at Γ and transverse, with each degenerate set given once. Stability away from Γ wasn't calculated.", "The remaining notes are on the crystal's structure and ground state.", "The gap in r²SCAN is typically 20 to 30% too narrow, by our tests."], "structure": {"cell": {"a": 6.379, "b": 7.843, "c": 6.536, "beta": 114.58}, "sites": [["As", "4a", 0, 0, 0], ["P", "4e", 0, 0.3256, 0.25], ["O", "4e", 0, 0.9145, 0.25], ["O", "8f", 0.1001, 0.2118, 0.1201], ["O", "8f", 0.1912, 0.439, 0.4137]], "relaxed_in": "r²SCAN", "starting_structure": "a calculated one from the Alexandria database"}, "values": {"static_permittivity": 8.89, "electronic_permittivity": 3.28, "ionic_permittivity": 5.6, "refractive_index": 1.81, "principal_refractive_indices": [1.781, 1.798, 1.856], "birefringence": 0.075, "reflectance_below_the_gap": 0.083, "electronic_polarisability_Å3_per_formula_unit": 7.67, "static_permittivity_tensor": [[8.58, 0, 1.57], [0, 8.61, 0], [1.57, 0, 9.46]], "electronic_permittivity_tensor": [[3.18, 0, 0.05], [0, 3.23, 0], [0.05, 0, 3.44]], "born_charges_e": [{"site": "As", "mean": 5.01, "tensor": [[4.95, -0.7, -0.44], [-1.21, 4.71, 0.53], [0.47, -0.2, 5.38]]}, {"site": "P", "mean": 3.91, "tensor": [[3.71, 0, 1.37], [0, 4.21, 0], [-0.36, 0, 3.8]]}, {"site": "O1", "mean": -1.67, "tensor": [[-1.44, 0, 0.74], [0, -1.21, 0], [0.52, 0, -2.37]]}, {"site": "O2", "mean": -1.72, "tensor": [[-1.27, 0.26, 0.17], [0.54, -2.26, -0.75], [0.46, -0.68, -1.62]]}, {"site": "O3", "mean": -1.91, "tensor": [[-2.34, -0.85, -1.01], [-0.71, -1.6, -0.64], [-0.77, -0.6, -1.79]]}], "infrared_active_frequencies_cm-1": [175, 188, 269, 275, 283, 313, 343, 352, 381, 400, 448, 532, 539, 588, 595, 657, 820, 1012, 1020, 1045, 1057], "permittivity_that_each_adds": [0.08, 0.11, 0.78, 0.08, 0.97, 1.5, 0.1, 0.16, 0.24, 0.21, 0.09, 0.2, 0.05, 0.02, 0.01, 0.05, 0.24, 0.14, 0.12, 0.31, 0.13], "other_optical_frequencies_cm-1": [95, 186, 187, 321, 338, 346, 388, 400, 472, 549, 576, 595, 637, 747, 995, 996, 1044, 1116], "highest_polar_longitudinal_frequency_cm-1": 1203}, "ground_state": {"method": "r²SCAN", "program": "dft", "energy_above_hull_meV_per_atom": 14, "magnetic_order": "none"}, "notes_on_the_results": {"notes": ["Of the 5.60 that the ions add to the mean permittivity, 1.50 comes from the vibration at 313 cm⁻¹ (kinetic energy 52% As, 37% O and 10% P), 0.97 from that at 283 cm⁻¹ (49% O and 44% As) and 0.78 from that at 269 cm⁻¹ (53% O and 47% As). The lowest vibration that adds 0.1 or more is at 188 cm⁻¹ (57% O and 42% As), and adds 0.11. The polar vibrations' mean frequency, weighted by what each adds and taken over inverse squares, is 331 cm⁻¹.", "The lowest optical vibration's kinetic energy is 91% O, and the highest one's 69% O and 31% P.", "The structure's symmetry forbids piezoelectricity.", "The remaining notes are on the crystal's structure and ground state.", "The crystal lies 14 meV per atom above another structure of this formula, a measured one (COD 9012344) in space group P2_12_12_1."]}, "run_times": {"this_property": ["r²SCAN DFPT Γ-point phonons, permittivity and Born charges with their ground state (14 atoms, 84 k-points, further k-points of its own for the field's response): 43 s on 16 vCPUs (Intel Xeon)."]}}